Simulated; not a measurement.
{"formula": "KAg5S3", "space_group": "P-62c", "property": "point defect", "of": {"defect": "Sr on Ag's site", "site": ["Ag", "6h", 0.3574, 0.3579, 0.25]}, "method": {"name": "r²SCAN supercell at one k-point, searched from several starting structures in PBEsol, corrected for its size, and set against HSE06's band edges", "program": "VASP 6.6.1, with our DFT code for the band edges and the permittivity, and pydefect 0.10.1 for the correction"}, "notes": ["Only the nearest neighbours are listed, so longer bonds may be left out.", "The remaining notes are on the crystal's structure and ground state.", "r²SCAN puts Cu's and Ag's filled d levels too high, so such a compound's gap is typically 0.6 to 1.1 eV too narrow, and can close."], "caution": "Some of these results are doubtful; see the notes after them.", "structure": {"cell": {"a": 13.358, "c": 7.929}, "sites": [["K", "2a", 0, 0, 0], ["K", "4f", "1/3", "2/3", 0.0006], ["Ag", "6g", 0.475, 0, 0], ["Ag", "6h", 0.3085, 0.0036, 0.25], ["Ag", "6h", 0.3574, 0.3579, 0.25], ["Ag", "12i", 0.1541, 0.8208, 0.0004], ["S", "6h", 0.0895, 0.8728, 0.25], ["S", "6h", 0.1167, 0.5397, 0.25], ["S", "6h", 0.449, 0.2239, 0.25]], "relaxed_in": "r²SCAN", "starting_structure": "a measured one from the Crystallography Open Database"}, "values": {"stable_charges": null, "transition_levels": null, "formation_energy_with_fermi_level_at_valence_band_top_eV": null, "formation_energy_with_fermi_level_in_mid_gap_eV": null}, "ground_state": {"method": "r²SCAN", "program": "our DFT code", "energy_above_hull_meV_per_atom": 0, "magnetic_order": "none"}, "notes_on_the_results": {"notes": ["Charges from +1 to −1 were calculated, in a supercell of 108 atoms whose images lie 13.4 Å apart. There, at one mean-value k-point, away from Γ, VASP relaxed twelve defect structures with PBEsol, and then, with r²SCAN, the best at each charge that the defect held. A relaxation stops, often at its first step in the second functional, once it is predicted to gain under 4 meV more in the first or 8 meV in the second, and that gain is counted. One that runs out of steps may have up to 50 meV left. The size correction (after Kumagai and Oba) uses a static permittivity of 8.8 to 10.4 by axis. Of three sites it is on the one that is lowest at a charge of +1, by 0.00 and 0.16 eV in PBEsol. Its other charges were started only there, and on another site its levels may differ. Of the four sites that Ag has, only three were calculated.", "The band edges are HSE06's, by our DFT code, 1.2 eV apart. Aligned by the mean electrostatic potential, HSE06's valence-band top lies 0.45 eV below r²SCAN's, and its conduction-band bottom 0.03 eV below r²SCAN's, whose gap is 0.79 eV with the supercell's settings. Unless it is said below, a deep level stays put while those edges move, so its depth changes by that edge's shift.", "The defect's levels aren't settled, since at a charge of −1 the whole cell rearranged. Started from the same rearrangement, the perfect supercell gains nothing that matters in PBEsol, so the rearrangement is the defect's own, and reaches too far for this cell.", "The study goes on without counting those runs of the defect, so none of the numbers below is settled. That leaves no calculated state at a charge of −1, though one there may be stable. It may lie far lower, so any formation energy below may be far too high, and any charge beyond those that were calculated is a guess. As the Fermi level rises through the gap, the defect's charge goes from +1 to 0. (+1/0) is shallow: no deeper state of its electron was found, and a hydrogen-like model with a calculated band mass of 0.18 free-electron masses binds it by roughly 0.026 eV.", "At a charge of +1, it has 3 S at 2.87 Å and 6 Ag at 3.28 to 3.32 Å, where Ag had 3 S at 2.54 to 2.69 Å and 6 Ag at 2.99 Å.", "Formation energy, not settled: 1.36 eV with the Fermi level in mid-gap (0.76 eV at the valence-band top and 1.94 eV at the conduction-band bottom), under the conditions of growth that favour the defect most, with chemical potentials, counted from the elements at 0 K, of −4.32 eV for Sr and 0.00 eV for Ag, in equilibrium with elemental Ag, solid SrS from the Materials Project and solid K₂Ag₄S₃ from the Materials Project.", "At a charge of −1 at least one starting structure didn't settle, or rearranged the whole cell, and is left out. At a charge of −1 the extra electrons spread widely from each of the search's usual starting structures that settled in PBEsol, whose conduction band lies too low. So four distorted starting structures were relaxed again at a k-point where that band lies 0.57 eV higher. None gave a settled structure with those electrons localised in the gap. A DX centre isn't ruled out.", "These further numbers aren't settled. A state at a charge of −1 isn't counted, since the whole cell rearranged. If it is counted, then by r²SCAN's own states, at +1 and −1, the uncounted state at a charge of −1 misses being stable by 0.58 eV. A carrier in a wide orbital is counted from its band edge there, and moves with it from r²SCAN to HSE06. The energy of so spread an electron depends on the cell. At its one k-point, the perfect crystal's lowest empty level lies 0.60 eV above the conduction-band bottom."], "on_the_method": {"known_error": "Twenty donors' levels were 0.15 eV from measured ones on average, but the seven deeper than 0.1 eV were 0.4 off and the worst 1.4; formation energies were 0.5 eV off for Schottky and Frenkel pairs, nearly all in halides, and a like calculation of neutral oxygen vacancies was 0.8 eV off."}}, "run_times": {"this_property": ["Our DFT code, r²SCAN single point (54 atoms, 12 k-points): 67 s on 4 vCPUs (Intel Xeon).", "Our DFT code, HSE06 single point, 2 runs (54 atoms, 12 k-points): 7.3 to 8.2 min each on 32 vCPUs (Intel Xeon).", "Our DFT code, r²SCAN single point with band energies (54 atoms, 36 k-points, bands at 4 k-points): 53 s on 16 vCPUs (Intel Xeon).", "Our DFT code, r²SCAN DFPT Γ-point phonons, permittivity and Born charges with their ground state (54 atoms, 36 k-points, 96-point k-mesh for the density and further k-points of its own for the field's response): 31 min on 16 vCPUs (Intel Xeon).", "pydefect, finite-size charge corrections, 12 runs: 2 to 4 s each on 4 vCPUs (AMD EPYC), summing to 35 s.", "Its runs, timed or not, include those on the perfect crystal, and any on an element, but not those behind its hull of competing phases."]}}